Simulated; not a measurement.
{"formula": "AlNbO4", "space_group": "C2/m", "property": "point defect", "of": {"defect": "interstitial H"}, "method": {"name": "HSE06 supercell at one k-point, with the atoms held where r²SCAN left them after a search in PBEsol, and corrected for its size", "program": "VASP 6.6.1, with our DFT code for the band gap and the permittivities, and pydefect 0.10.1 for the correction", "known_error": "This sort of defect wasn't checked systematically, but donors' levels deeper than 0.1 eV were 0.3 eV from measured ones on average, and anion vacancies' 0.5 eV."}, "notes": ["Charges from +1 to −1 were calculated, in a supercell of 96 atoms whose images lie 9.9 Å apart. There, at one mean-value k-point, away from Γ, VASP relaxed ten defect structures with PBEsol, and then, with r²SCAN, the best at each charge that the defect held. A relaxation stops, often at its first step in the second functional, once it is predicted to gain under 4 meV more in the first or 8 meV in the second, and that gain is counted. One that runs out of steps may have up to 50 meV left. The size correction (after Kumagai and Oba) uses a static permittivity of 9.6 to 15.5 by axis.", "Only its likeliest places were calculated, so a lower one may have been missed. Only the nearest neighbours are listed, so longer bonds may be left out.", "In such a compound of Nb, HSE06's gap may be too wide as well as too narrow, and the levels' depths err with it.", "The remaining notes are on the crystal's structure and ground state.", "In a wide-gap oxide of Ti, V, Nb, Ta, Mo or W, the gap in r²SCAN is typically 0 to 15% below the measured edge of absorption, by our tests."], "structure": {"cell": {"a": 12.135, "b": 3.766, "c": 6.482, "beta": 107.77}, "sites": [["Al", "4i", 0.2021, 0, 0.3235], ["Nb", "4i", 0.1047, 0, 0.7369], ["O", "4i", 0.0572, 0, 0.3624], ["O", "4i", 0.1409, 0, 0.0265], ["O", "4i", 0.2631, 0, 0.6418], ["O", "4i", 0.3575, 0, 0.2964]], "relaxed_in": "r²SCAN", "starting_structure": "a calculated one from the Materials Project"}, "values": {"host_band_gap_eV": 5.12, "stable_charges": [1, 0, -1], "transition_levels": [{"charges": "+1/0", "above_valence_band_eV": 4.1, "below_conduction_band_eV": 1.02}, {"charges": "0/-1", "above_valence_band_eV": 4.63, "below_conduction_band_eV": 0.49}]}, "ground_state": {"method": "r²SCAN", "program": "our DFT code", "energy_above_hull_meV_per_atom": 0, "magnetic_order": "none"}, "notes_on_the_results": {"notes": ["VASP then ran HSE06 on four of the defect's structures and on the perfect cell, with the atoms held. Those are the states that were stable in r²SCAN or might become so, and the hybrid hasn't tested any other charge. The valence-band top is the perfect cell's highest level, moved by r²SCAN's step from its k-point to the true top, and the gap of 5.1 eV is HSE06's by our DFT code.", "As the Fermi level rises through the gap, the defect's charge goes from +1 to 0, then −1. (+1/0) lies 4.10 eV above the valence-band top and 1.02 eV below the conduction-band bottom. (0/−1) lies 4.63 eV above the valence-band top and 0.49 eV below the conduction-band bottom.", "Counting from the valence-band top, the study from r²SCAN's energies, in the same gap, has (+1/0) at 3.91 eV; (0/−1) unsettled at 4.58 eV. That study's energy at a charge of 0 isn't plain r²SCAN's, whose self-interaction tends to spread a carrier. The trapped electron's energy is taken from its orbital, as calculated in the same structure without that carrier.", "At a charge of +1, it has 1 O at 1.02 Å. At a charge of 0, with one unpaired electron and 78% of the atoms' spin on one Nb, it has 1 O at 0.98 Å. At a charge of −1, it has 2 Nb at 1.99 to 2.10 Å and 2 O at 2.07 to 2.41 Å.", "With self-interaction taken out, the study in r²SCAN traps an electron 1.20 eV from the conduction-band bottom, at a charge of 0. Methods can differ by half an eV or more on such a carrier, even on one structure."]}, "run_times": {"this_property": ["Our DFT code, r²SCAN single point (12 atoms, 72 k-points): 6 s on 4 vCPUs (AMD EPYC).", "Our DFT code, HSE06 single point with band energies (12 atoms, 36 k-points, bands at 6 k-points): 28 s on 16 vCPUs (AMD EPYC).", "Our DFT code, r²SCAN single point with band energies (12 atoms, 128 k-points, bands at 4 k-points): 8 s on 4 vCPUs (AMD EPYC).", "Our DFT code, r²SCAN DFPT Γ-point phonons, permittivity and Born charges with their ground state (12 atoms, 72 k-points, further k-points of its own for the field's response): 14 s on 16 vCPUs (AMD EPYC).", "pydefect, finite-size charge corrections, 18 runs: 2 to 3 s each on 4 vCPUs, summing to 43 s.", "Its runs, timed or not, include those on the perfect crystal, and the semilocal search for the defect's structures."]}}